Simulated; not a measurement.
{"formula": "Na2LiHoCl6", "space_group": "R3", "property": "band gap", "method": {"name": "HSE06, without phonons or spin–orbit coupling", "program": "our DFT code"}, "notes": ["Real 4f levels can lie within the gap, and absorb light below it.", "Coordinates of k are in the reciprocal axes of the conventional cell.", "The remaining notes are on the crystal's structure and ground state.", "Ho is calculated as trivalent, with its 4f electrons held in the core, so their moment and levels are left out. Its PAW file is pslibrary's, regenerated with an added f projector that was set by agreement with VASP."], "values": {"band_gap_eV": 6.81, "gap_type": "indirect", "valence_top_at": "Γ", "conduction_bottom_at": "zone-boundary point k = (0, 0.5, 1)", "least_direct_gap_eV": 6.96, "least_direct_gap_at": "zone-boundary point k = (0, 0.5, 1)"}, "structure": {"cell": {"a": 6.761, "c": 17.984}, "sites": [["Na", "3a", 0, 0, 0], ["Na", "3a", 0, 0, 0.4959], ["Li", "3a", 0, 0, 0.2045], ["Ho", "3a", 0, 0, 0.6973], ["Cl", "9b", 0.0471, 0.346, 0.7745], ["Cl", "9b", 0.0435, 0.6986, 0.273]], "relaxed_in": "r²SCAN+rVV10", "starting_structure": "a calculated one from the Alexandria database"}, "ground_state": {"method": "r²SCAN+rVV10", "program": "our DFT code", "energy_above_hull_meV_per_atom": 12, "band_gap_eV": 5.92, "magnetic_order_without_4f_moments": "none"}, "notes_on_the_results": {"on_the_method": {"known_error": "In our tests on 19 halides to which it gave over 6 eV, HSE06 was 2 eV narrower than the measured gap on average."}}, "run_times": {"this_property": ["Our DFT code, HSE06 single point with band energies (10 atoms, 3×3×3 k-mesh, bands at 4 k-points): 45 s on 16 vCPUs (Intel Xeon)."]}}